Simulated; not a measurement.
{"material": "amorphous SiO₂/largely crystalline HfO₂ with an oxide layer of 75% Al and 25% Y", "family": "dipole layers between amorphous silica and largely crystalline hafnia", "design": {"dopant": "Al", "codopant": "Y", "share": 25}, "added_cations_1e14_per_cm2": {"Al": 5.44, "Y": 1.81}, "method": "Learned potentials made this structure. NEP89 quenched the two films, and PET-MAD relaxed them, and then, with every mass set to 25 u, melted the middle of the stack at 5000 K, held it at 3200 K for 4.5 ps, cooled it to 1400 K in 9 ps and then to 100 K, and relaxed it. r²SCAN at 500 eV (PAW, Γ point, dipole correction) then relaxed it for up to 12 steps, towards 0.12 eV/Å. Atoms tagged 0 stayed where the potentials put them, and those tagged 2 moved as one body. The undoped stacks' and crystalline oxides' values were calculated beforehand in the DFT code, with the same PAW files. A threshold shift is the vacuum step of a blank, which is the same stack with a layer of HfO₂, less this stack's.", "check_against_measurements": "This method missed its check: for six elements, differences between mean shifts were 0.32 V off, where 0.25 was allowed and predicting no change gives 0.44. That supports a large change's direction, and not its size. The other quantities are unchecked. Measured with Al alone, in other stacks: +40 mV for each 10¹⁴/cm² (Suarez-Segovia et al., IEEE Electron Device Letters), and +0.12 V for 0.56 nm of its oxide (Zheng et al., IEEE Transactions on Electron Devices, 2022). Measured with Y alone, in other stacks: −0.14 V for 0.1 nm of its oxide, and −0.22 V for 0.7 nm (Zheng et al., IEEE Transactions on Electron Devices, 2022).", "limits": "There is no silicon channel, gate metal or fixed charge, and the layer was put at the interface by hand. The potentials have no explicit long-range electrostatics. PET-MAD's energies favour large dipoles more than r²SCAN's do, so it probably exaggerates differences between layers. The slab's free faces can set its gap. The melt's height is fixed by an assumed volume for each oxide, which the added thickness mostly repeats.", "note": "This is one small glass. Its step scatters from glass to glass by 0.6 to 1.2 V, depending on the layer, so only the mean of many is a prediction. A state's shares are as the DFT code divides it among the atoms, and another division would give other shares.", "zero_of_the_shifts": "The blank only adds HfO₂ to HfO₂, which should shift nothing, yet its vacuum step lies 0.26 ± 0.05 V from that of the stack with no layer, for an unknown cause. So the zero of these shifts is unsure by about that much, and those from the blank were mostly more negative than the measured ones. This layer's mean shift is negative from the blank and positive from the stack with no layer, so the calculation doesn't show which way it moves a threshold.", "threshold_shift_of_all_cells_V": {"mean": -0.074, "standard_error": 0.081, "cells": 128, "mean_from_the_stack_with_no_layer": 0.19}, "r2SCAN": {"vacuum_step_hafnia_less_silica_eV": -0.932, "slab_gap_eV": 4.573, "highest_filled_state_shares": {"Si": 0.0, "O": 0.95, "Hf": 0.05, "Al": 0.0, "Y": 0.0}, "lowest_empty_state_shares": {"Si": 0.0, "O": 0.41, "Hf": 0.59, "Al": 0.0, "Y": 0.0}, "threshold_shift_V": -1.151, "largest_force_left_eV_per_angstrom": 0.083, "dopants": {"Al": {"effective_coordination_number": 4.09, "oxygen_bond_angstrom": 1.787, "share_of_its_oxygens_on_Si": 0.4, "share_of_its_oxygens_on_Hf": 0.55}, "Y": {"effective_coordination_number": 4.56, "oxygen_bond_angstrom": 2.259, "share_of_its_oxygens_on_Si": 0.56, "share_of_its_oxygens_on_Hf": 0.33}}, "Si_O_Si_bridges": 42, "oxygens_on_one_Si": 12, "O_O_bonds": 0}, "structure_from_the_learned_potentials": {"cell_angstrom": [10.5, 10.5, 29.0], "elements": "Si Si Si O O Si O Si O O O O O Si O Si O Si O O O Si O O Si O O O O O Si Si Si O Si Si O Si O O O O Si O Si O O O O O Si Si O O O Si Si O O O Si O O Si O O O O O O O O Hf O O O Hf O O O O O O O O O O O Hf Hf O O O O Hf O Hf Hf Hf Hf Hf O O O O Hf O Hf O Hf Hf O O O O Hf O O Hf O Hf Hf Hf O O Hf Hf O Hf Hf O O O O Hf O O O O O O O O O O Al Al Y Y O O O O O O O Al Al O O O Al Al O", "tags": "10000010011110101010001000001111110011000001101000111111111011110110100012221221221222211111122111212121121212221121112221122111221221211122122111111111111111111111", "positions_angstrom": [[4.779, 6.886, 12.154], [4.351, 6.326, 9.021], [2.448, 8.462, 8.172], [2.838, 4.144, 6.332], [7.627, 9.33, 5.474], [5.653, 1.527, 7.922], [4.996, 0.859, 9.272], [7.677, 0.293, 6.169], [6.146, 0.677, 6.602], [2.329, 4.572, 10.434], [2.449, 9.455, 17.608], [4.156, 6.438, 10.676], [4.777, 5.855, 13.391], [7.079, 5.138, 6.274], [9.694, 8.731, 10.05], [1.261, 4.443, 6.582], [0.284, 3.106, 10.315], [0.442, 7.311, 6.523], [3.258, 10.113, 11.134], [1.574, 8.473, 6.789], [0.241, 3.421, 5.781], [9.214, 2.897, 6.097], [7.056, 2.603, 12.806], [8.537, 1.519, 5.438], [8.112, 7.9, 6.104], [5.745, 7.101, 8.863], [7.882, 7.853, 7.725], [10.353, 6.924, 7.974], [9.63, 3.353, 13.413], [8.981, 10.056, 12.152], [0.104, 7.47, 9.502], [9.676, 10.242, 10.719], [7.751, 6.54, 11.779], [0.174, 5.992, 10.296], [7.291, 6.694, 8.714], [4.309, 4.074, 7.011], [2.488, 10.089, 13.728], [8.748, 8.998, 13.36], [3.362, 9.729, 8.52], [4.557, 2.524, 7.323], [8.149, 4.062, 5.713], [8.451, 0.153, 7.587], [8.473, 1.536, 8.455], [0.596, 0.471, 11.049], [3.517, 0.323, 9.699], [7.405, 5.312, 7.866], [1.527, 8.227, 9.476], [3.285, 7.091, 8.086], [7.002, 2.208, 8.525], [9.685, 7.836, 5.67], [2.767, 9.144, 12.392], [8.082, 3.74, 13.378], [8.028, 6.505, 10.156], [1.353, 2.016, 14.866], [7.618, 3.881, 14.982], [7.765, 2.528, 15.906], [1.308, 1.884, 10.747], [8.917, 0.914, 9.885], [2.138, 2.455, 12.06], [4.376, 4.826, 8.445], [2.888, 3.95, 11.81], [4.084, 8.246, 12.669], [4.438, 3.582, 11.593], [0.86, 4.556, 9.785], [0.984, 4.418, 8.202], [2.432, 1.549, 9.605], [1.505, 8.145, 12.317], [9.368, 2.627, 7.695], [9.926, 8.85, 14.452], [7.318, 6.586, 5.54], [1.026, 5.926, 5.944], [5.529, 4.662, 6.085], [1.319, 9.885, 19.322], [3.824, 6.454, 21.739], [6.311, 1.207, 23.498], [3.824, 9.953, 21.741], [6.505, 2.947, 19.363], [6.354, 6.454, 21.542], [1.106, 6.45, 21.563], [0.259, 5.98, 17.773], [6.31, 4.705, 23.496], [3.512, 1.2, 23.559], [5.024, 9.924, 18.009], [8.751, 8.202, 23.562], [1.066, 4.7, 23.519], [6.311, 8.21, 23.492], [9.081, 2.947, 21.747], [5.066, 3.0, 17.874], [6.501, 10.016, 19.41], [3.925, 8.162, 18.348], [5.205, 8.201, 19.923], [10.103, 3.178, 18.232], [5.209, 6.47, 17.956], [6.353, 9.961, 21.538], [2.363, 6.451, 23.142], [5.195, 1.239, 19.826], [1.375, 6.413, 19.488], [3.123, 1.47, 14.316], [10.198, 1.198, 22.042], [9.158, 1.256, 18.158], [7.604, 9.952, 23.126], [10.422, 8.169, 19.755], [1.108, 9.952, 21.561], [2.497, 8.202, 19.809], [5.233, 4.689, 19.836], [2.363, 2.949, 23.142], [10.454, 4.861, 19.991], [10.196, 4.698, 22.044], [7.654, 8.231, 19.695], [7.604, 6.451, 23.129], [2.363, 9.951, 23.143], [9.08, 9.95, 21.745], [10.438, 9.974, 17.685], [2.656, 6.543, 17.851], [6.356, 2.95, 21.539], [1.27, 2.96, 19.393], [2.561, 3.0, 17.832], [10.455, 1.118, 19.791], [7.604, 2.948, 23.128], [3.511, 8.201, 23.558], [4.942, 4.703, 22.023], [3.85, 4.69, 18.057], [6.636, 6.353, 19.396], [1.108, 2.945, 21.56], [3.826, 2.952, 21.743], [9.025, 8.297, 18.287], [3.898, 1.291, 17.985], [1.496, 7.384, 15.392], [4.941, 8.205, 22.021], [4.943, 1.203, 22.022], [2.497, 4.702, 19.628], [1.067, 8.202, 23.519], [8.75, 4.698, 23.56], [8.292, 6.442, 18.014], [10.197, 8.201, 22.044], [7.78, 4.555, 19.426], [7.592, 2.635, 17.521], [3.6, 0.869, 16.061], [1.067, 1.203, 23.519], [8.753, 1.198, 23.561], [9.359, 2.091, 15.909], [9.081, 6.45, 21.75], [3.51, 4.702, 23.557], [7.746, 1.269, 19.623], [4.275, 3.209, 14.187], [0.046, 3.162, 14.931], [3.693, 4.875, 14.338], [1.252, 9.529, 15.658], [0.587, 6.658, 13.547], [0.483, 4.874, 15.263], [8.836, 7.445, 12.652], [7.864, 5.085, 12.471], [2.437, 1.078, 19.407], [6.342, 7.256, 11.91], [2.378, 4.899, 13.06], [3.182, 5.057, 16.003], [5.314, 2.712, 12.799], [1.516, 5.882, 16.377], [7.302, 9.467, 13.89], [5.018, 0.98, 13.193], [7.935, 9.962, 17.872], [6.498, 0.478, 13.96], [9.368, 4.904, 18.532], [6.818, 1.353, 15.385]]}, "structure_after_r2SCAN": {"cell_angstrom": [10.5, 10.5, 29.0], "elements": "Si Si Si O O Si O Si O O O O O Si O Si O Si O O O Si O O Si O O O O O Si Si Si O Si Si O Si O O O O Si O Si O O O O O Si Si O O O Si Si O O O Si O O Si O O O O O O O O Hf O O O Hf O O O O O O O O O O O Hf Hf O O O O Hf O Hf Hf Hf Hf Hf O O O O Hf O Hf O Hf Hf O O O O Hf O O Hf O Hf Hf Hf O O Hf Hf O Hf Hf O O O O Hf O O O O O O O O O O Al Al Y Y O O O O O O O Al Al O O O Al Al O", "tags": "10000010011110101010001000001111110011000001101000111111111011110110100012221221221222211111122111212121121212221121112221122111221221211122122111111111111111111111", "positions_angstrom": [[4.875, 6.969, 12.059], [4.351, 6.326, 9.021], [2.448, 8.462, 8.172], [2.838, 4.144, 6.332], [7.627, 9.33, 5.474], [5.653, 1.527, 7.922], [4.985, 0.881, 9.269], [7.677, 0.293, 6.169], [6.146, 0.677, 6.602], [2.376, 4.584, 10.292], [2.532, 9.582, 17.181], [4.156, 6.456, 10.658], [4.984, 5.913, 13.251], [7.079, 5.138, 6.274], [9.706, 8.781, 10.064], [1.261, 4.443, 6.582], [0.293, 3.14, 10.321], [0.442, 7.311, 6.523], [3.247, 10.136, 11.064], [1.574, 8.473, 6.789], [0.241, 3.421, 5.781], [9.214, 2.897, 6.097], [7.198, 2.747, 12.368], [8.537, 1.519, 5.438], [8.112, 7.9, 6.104], [5.745, 7.101, 8.863], [7.882, 7.853, 7.725], [10.353, 6.924, 7.974], [9.762, 3.521, 13.115], [8.924, 10.112, 12.177], [0.086, 7.5, 9.5], [9.658, 10.283, 10.758], [7.818, 6.68, 11.688], [0.217, 6.019, 10.328], [7.291, 6.694, 8.714], [4.309, 4.074, 7.011], [2.513, 10.13, 13.562], [8.677, 9.026, 13.371], [3.362, 9.729, 8.52], [4.557, 2.524, 7.323], [8.149, 4.062, 5.713], [8.451, 0.153, 7.587], [8.473, 1.536, 8.455], [0.576, 0.522, 11.098], [3.499, 0.353, 9.649], [7.405, 5.312, 7.866], [1.513, 8.243, 9.457], [3.285, 7.091, 8.086], [7.002, 2.208, 8.525], [9.685, 7.836, 5.67], [2.779, 9.136, 12.28], [8.182, 3.814, 13.058], [8.144, 6.599, 10.081], [1.447, 2.058, 14.636], [7.679, 3.911, 14.642], [7.832, 2.549, 15.521], [1.306, 1.9, 10.699], [8.923, 0.938, 9.886], [2.263, 2.479, 11.924], [4.376, 4.826, 8.445], [3.043, 3.952, 11.601], [4.125, 8.288, 12.595], [4.56, 3.558, 11.305], [0.865, 4.575, 9.769], [0.984, 4.418, 8.202], [2.366, 1.53, 9.508], [1.522, 8.145, 12.176], [9.368, 2.627, 7.695], [9.726, 9.052, 14.567], [7.318, 6.586, 5.54], [1.026, 5.926, 5.944], [5.529, 4.662, 6.085], [1.435, 10.036, 18.91], [3.933, 6.613, 21.299], [6.421, 1.367, 23.058], [3.934, 10.113, 21.3], [6.63, 3.102, 18.942], [6.463, 6.614, 21.101], [1.216, 6.609, 21.122], [0.357, 6.127, 17.358], [6.42, 4.865, 23.055], [3.621, 1.36, 23.119], [5.127, 10.069, 17.604], [8.86, 8.361, 23.121], [1.175, 4.86, 23.078], [6.42, 8.37, 23.051], [9.19, 3.106, 21.306], [5.182, 3.18, 17.46], [6.618, 10.168, 18.977], [4.032, 8.318, 17.926], [5.333, 8.342, 19.483], [10.2, 3.334, 17.769], [5.313, 6.626, 17.527], [6.462, 10.12, 21.097], [2.472, 6.611, 22.702], [5.305, 1.404, 19.384], [1.47, 6.584, 19.067], [3.193, 1.541, 14.012], [10.308, 1.358, 21.601], [9.266, 1.383, 17.76], [7.713, 10.112, 22.686], [10.527, 8.312, 19.302], [1.217, 10.112, 21.12], [2.623, 8.364, 19.402], [5.353, 4.858, 19.415], [2.472, 3.109, 22.701], [10.551, 5.01, 19.548], [10.305, 4.858, 21.604], [7.776, 8.389, 19.245], [7.713, 6.611, 22.688], [2.472, 10.111, 22.702], [9.19, 10.109, 21.304], [10.529, 10.134, 17.317], [2.751, 6.708, 17.436], [6.465, 3.11, 21.098], [1.357, 3.119, 18.963], [2.676, 3.146, 17.444], [10.573, 1.299, 19.373], [7.713, 3.108, 22.687], [3.62, 8.361, 23.118], [5.052, 4.863, 21.582], [3.972, 4.847, 17.705], [6.746, 6.522, 18.95], [1.217, 3.105, 21.119], [3.936, 3.112, 21.302], [9.123, 8.455, 17.821], [4.027, 1.472, 17.611], [1.521, 7.395, 14.958], [5.05, 8.364, 21.58], [5.053, 1.363, 21.581], [2.594, 4.87, 19.227], [1.176, 8.362, 23.078], [8.859, 4.858, 23.119], [8.39, 6.6, 17.562], [10.306, 8.361, 21.604], [7.891, 4.71, 18.963], [7.66, 2.705, 17.12], [3.894, 0.998, 15.684], [1.177, 1.362, 23.078], [8.863, 1.357, 23.12], [9.424, 2.116, 15.525], [9.19, 6.61, 21.309], [3.619, 4.862, 23.116], [7.861, 1.414, 19.233], [4.428, 3.23, 13.872], [0.14, 3.199, 14.644], [3.884, 4.89, 14.092], [1.22, 9.536, 15.334], [0.714, 6.417, 13.188], [0.621, 4.886, 14.962], [8.903, 7.529, 12.601], [7.941, 5.221, 12.296], [2.544, 1.219, 18.992], [6.403, 7.403, 11.724], [2.565, 4.932, 12.834], [3.293, 5.141, 15.688], [5.483, 2.686, 12.494], [1.628, 5.975, 16.024], [7.14, 9.279, 13.8], [5.1, 0.972, 12.877], [8.023, 10.127, 17.439], [6.331, 0.272, 13.86], [9.473, 5.062, 18.084], [6.904, 1.372, 14.997]]}, "run_times": ["melt and quench of 2 cells with the learned potential PET-MAD, 64 runs (164 atoms): 2,008 to 5,995 s each on 4 vCPUs (AMD EPYC, Intel Xeon).", "r²SCAN relaxation, 128 runs (164 atoms): 88 to 833 s each on 16 vCPUs (AMD EPYC, Intel Xeon).", "HSE06 single point, 4 runs (164 atoms): 411 to 614 s each on 16 vCPUs (AMD EPYC)."]}